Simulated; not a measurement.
{"formula": "Pd2ZrGa", "space_group": "Fm-3m", "property": "relaxed structure and ground state", "method": {"name": "OFR2", "program": "VASP 6.6.1", "in_general": "The crystal is relaxed with density functional theory in VASP, a plane-wave PAW code, using OFR2, a meta-GGA functional that takes the density's Laplacian in place of the orbitals' kinetic energy, with spin. DFT starts from a learned potential's guess (PET-MAD or PET-OMat) where that lies near the starting structure, and from the starting structure too where the guess goes far. A few collinear magnetic orders are tried wherever a moment survives, and the relaxation keeps the starting symmetry unless such an order lowers it. All this is at 0 K, for perfectly ordered crystals, without zero-point energy, spin–orbit coupling, a Hubbard U or long-range dispersion forces. VASP gives the energies, forces and stresses, and our own optimiser moves the atoms and the cell, with the stress corrected for the finite cutoff. In our tests 14 of 17 magnets with up to four atoms gave a result, for 4 to 38 core-hours each, and most larger ones hadn't after three hours on 16 CPUs. Its stress missed its energy's slope by enough to move the volumes of elemental H, Mn and Fe by 4 to 5%, and its forces on Zr were noisy by up to 0.08 eV/Å. Two elements that it doesn't take here converged in it to energies that seem too low by over 0.1 eV per atom, and a compound could do the same.", "caveats": ["In our tests this functional took one or more elements, which it isn't run on, to energies that seem too low by over 0.1 eV per atom. A compound could do the same."]}, "structure": {"cell": {"a": 6.384}, "sites": [["Pd", "8c", 0.25, 0.25, 0.25], ["Zr", "4a", 0, 0, 0], ["Ga", "4b", 0.5, 0.5, 0.5]], "relaxed_in": "OFR2", "starting_structure": "a calculated one from the Materials Cloud three-dimensional crystals database, as copied in the data set Massive Atomic Diversity", "before_relaxation": {"space_group": "Fm-3m", "cell": {"a": 6.366}, "sites": [["Pd", "8c", 0.25, 0.25, 0.25], ["Zr", "4a", 0, 0, 0], ["Ga", "4b", 0.5, 0.5, 0.5]]}}, "values": {"volume_Å3_per_atom": 16.26, "density_g_per_cm3": 9.54, "formation_energy_eV_per_atom": -0.732, "band_gap_eV": 0.0, "magnetic_order": "none"}, "notes_on_the_results": {"notes": ["Relaxed Pd₂ZrGa: space group Fm-3m, 4 atoms in the primitive cell, 16.26 Å³ per atom, 9.54 g/cm³", "Neighbours: Pd has 4 Ga at 2.76 Å, 4 Zr at 2.76 Å and 6 Pd at 3.19 Å. Zr has 8 Pd at 2.76 Å and 6 Ga at 3.19 Å. Ga has 8 Pd at 2.76 Å and 6 Zr at 3.19 Å.", "Formation energy: −0.732 eV per atom, from fcc Pd (space group Fm-3m, ferromagnetic in OFR2, unlike the real metal), hcp Zr (space group P6_3/mmc) and α-Ga (space group Cmce).", "Magnetism: no moments. No lower state came from starting with parallel spins.", "Band gap (OFR2): none, so it is a metal. The density of states at the Fermi level, averaged over about 0.1 eV, is 0.66 per eV per atom."]}, "run_times": {"this_calculation": ["VASP, OFR2 single point, 3 runs (4 atoms, light settings): from 13 min (7×7×7 k-mesh) to 19 min (7×7×7 k-mesh, spin-polarised) on 4 vCPUs, summing to 46 min.", "The learned potential PET-OMat, finite-difference Hessian to precondition DFT's relaxation, 2 runs (4 atoms): 6 to 9 s each on 4 vCPUs (Intel Xeon).", "VASP, OFR2 relaxation (4 atoms, 7×7×7 k-mesh, 3 steps): 5.0 min on 4 vCPUs (AMD EPYC).", "VASP, OFR2 relaxation (4 atoms, 12×12×12 k-mesh, 3 steps): 11 min on 16 vCPUs (AMD EPYC).", "VASP, OFR2 single point with band energies (4 atoms, 9×9×9 k-mesh, bands at 72 k-points): 5.2 min on 4 vCPUs (Intel Xeon).", "Together these used 6.7 vCPU-hours."]}}